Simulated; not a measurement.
{"formula": "Sc5CoNi2In2", "space_group": "P4/mbm", "property": "magnetic ground state among collinear orders", "method": {"name": "r²SCAN", "program": "dft", "known_error": "On metals of V to Ni other than oxides and halides in our tests, it told rightly whether a magnet has a net moment or is an antiferromagnet in 82 of 96, made strong magnets' net moments 14% too large on average, and gave moments to 13 of 22 that have no magnetic order. Its competing phases and elements may have used any of our builds. Put on one zero, their energies agreed within 0.13 meV per atom in nine of ten, but about one magnetic run in fifty ended in another state."}, "notes": ["The moments are spins alone, and a site's is that within a sphere whose radius is about 0.4 of its atom's shortest bond.", "A label such as Sc2 counts that element's sites, in the structure's order.", "r²SCAN puts the magnetic metals Cr, Fe and Co too low in energy beside many of their compounds, so one that has been made can seem unstable, most of all where that element is among its competing phases.", "Plain r²SCAN's moments in the antiferromagnetic metals that we tested were about right where the measured ones are large, but 1 to 2 μB too high where those are about 2 μB or less. Plain r²SCAN also gives moments, small or large, to many metals that have no magnetic order."], "caution": "Some of these results are doubtful; see the notes after them.", "values": {"magnetic_order": "antiferromagnetic", "kind_of_order_is_decided_in_this_method": true, "net_moment_μB_per_formula_unit": 0.0, "site_moments_μB": {"Sc2": [0.14, -0.14], "Co": [1.28, -1.28]}, "list_of_orders": [{"order": "the ground state's order (spins opposed in none of the Co–Co pairs at 3.20 Å and all at 7.64 Å)", "energy_meV_per_magnetic_atom": -5.0}, {"order": "spins opposed in none of the Co–Co pairs at 3.20 Å and half at 7.64 Å", "energy_meV_per_magnetic_atom": -0.6}, {"order": "parallel spins on Co", "energy_meV_per_magnetic_atom": 0}, {"order": "spins opposed in all of the Co–Co pairs at 3.20 Å and none at 7.64 Å", "energy_meV_per_magnetic_atom": 85}]}, "structure": {"cell": {"a": 10.801, "c": 3.205}, "sites": [["Sc", "2c", 0, 0.5, 0.5], ["Sc", "8j", 0.0641, 0.1953, 0.5], ["Co", "2a", 0, 0, 0], ["Ni", "4g", 0.3681, 0.8681, 0], ["In", "4g", 0.1764, 0.6764, 0]], "relaxed_in": "r²SCAN", "starting_structure": "a calculated one from the Alexandria database"}, "ground_state": {"method": "r²SCAN", "program": "dft", "energy_above_hull_meV_per_atom": 90}, "notes_on_the_results": {"notes": ["By their coarse meshes of k-points, the list's energies can be several meV off.", "Spins are parallel out to 6.41 Å, and opposed in all of the Co–Co pairs at 7.64 Å and in all at 8.28 Å. The spins form alternating (100) layers, 5.4 Å apart.", "This is the lowest state found from eight collinear starts. The list's distances and energies, per Co, are from rougher runs with fewer k-points, on the structure relaxed from parallel spins. With the full k-points, and relaxed only where that promised a gain, this state lies 5.0 meV per Co below the state whose large Co spins are parallel. Relaxing this order promised next to no gain, so its structure is the one to which the parallel start relaxed. The list leaves out further states, from +94 up."]}}